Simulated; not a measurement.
{"formula": "MgO", "space_group": "Fm-3m", "property": "a dopant's or impurity's charge states, levels and formation energy", "of": {"defect": "interstitial Ag"}, "series": ["Guests between the atoms in MgO (Fm-3m)", "Ag between the atoms in different crystals"], "results": {"r²SCAN": {"method": {"name": "r²SCAN supercell at one k-point, searched from several starting structures in PBEsol, corrected for its size, and set against HSE06's band edges, with the energies of the states that are stable or nearly so from a larger supercell of 160 atoms", "program": "VASP 6.6.1 for the supercells and the alignment of the band edges, and our DFT code for the host's permittivities, gap in HSE06 and competing phases, with our own scripts for the search, the relaxations and the size correction", "known_error": "As it's run here, against 10 measured levels of interstitials (all in Si or Ge), this method was 0.08 eV off on average, or 7% of the gap (18% at worst), where guessing mid-gap is 27% off. Any that it didn't find in the gap (2) count as at its edge. That passed our mark. As it's run here, against 33 measured levels of 4d and 5d metals on a site (21 in Si or Ge), this method was 0.18 eV off on average, or 14% of the gap (35% at worst), and mostly too high, where guessing mid-gap is 26% off. Any that it didn't find in the gap (5) count as at its edge. That passed our mark. The tests of the method as it's run here weren't blind: the calculation, and our rules for which values count, were refined after results on those cases had been seen, though nothing was fitted to them. Formation energies were checked only for 8 interstitial 3d metals in Si, and were 0.43 eV (16%) from measured ones on average, and mostly too low.", "formation_energies": "They are VASP's, all lowered by 0.05 eV, which is our DFT code's difference from it on single points at a charge of +1, each with its own elements. That is because VASP's PAW files here are lighter."}, "values": {"host_band_gap_in_HSE06_eV": 6.54, "stable_charges": [3, 2, 1, 0, -1], "transition_levels": [{"charges": "+3/+2", "above_valence_band_eV": 0.45, "below_conduction_band_eV": 6.09}, {"charges": "+2/+1", "above_valence_band_eV": 1.16, "below_conduction_band_eV": 5.38}, {"charges": "+1/0", "above_valence_band_eV": 5.65, "below_conduction_band_eV": 0.89}, {"charges": "0/-1", "above_valence_band_eV": 6.3, "below_conduction_band_eV": 0.24}], "formation_energy_with_fermi_level_at_valence_band_top_eV": {"+3": 5.04, "+2": 5.49, "+1": 6.65, "0": 12.29, "-1": 18.6}, "formation_energy_with_fermi_level_in_mid_gap_eV": 9.91, "growth_for_these_energies": {"favours_the_defect": "most", "chemical_potentials_from_elements_at_0_K_eV": {"Ag": 0.0}, "in_equilibrium_with": ["elemental Ag"]}, "unpaired_electrons": {"+3": 0, "+2": 1, "+1": 0, "0": 1, "-1": 0}, "capture_of_a_carrier": {"charge_before": 2, "captures": "electron", "zero_phonon_line_eV": 5.38, "relaxation_energy_eV": 1.13, "mean_phonon_energy_meV": 69, "huang_rhys_factor": null, "classical_barrier_to_nonradiative_capture_eV": 3.98, "emission_peak_if_radiative_eV": 4.25, "emission_width_at_300_K_eV": 0.71}}, "bader_charges": {"method": "Bader's partition of r²SCAN's density in our DFT code, on VASP's structures and spins, in units of e. They are usually much smaller than formal charges.", "by_the_cell's_charge": {"+3": {"guest": 0.83, "nearest_neighbours": [{"element": "Mg", "count": 2, "mean_charge": 1.7, "in_the_perfect_crystal": 1.74}, {"element": "O", "count": 2, "mean_charge": -1.33, "in_the_perfect_crystal": -1.74}]}, "+2": {"guest": 0.59, "nearest_neighbours": [{"element": "Mg", "count": 2, "mean_charge": 1.7, "in_the_perfect_crystal": 1.74}, {"element": "O", "count": 2, "mean_charge": -1.43, "in_the_perfect_crystal": -1.74}]}, "+1": {"guest": 0.23, "nearest_neighbours": [{"element": "Mg", "count": 4, "mean_charge": 1.71, "in_the_perfect_crystal": 1.74}, {"element": "O", "count": 4, "mean_charge": -1.58, "in_the_perfect_crystal": -1.74}]}, "0": {"guest": -0.19, "nearest_neighbours": [{"element": "Mg", "count": 4, "mean_charge": 1.69, "in_the_perfect_crystal": 1.74}, {"element": "O", "count": 4, "mean_charge": -1.62, "in_the_perfect_crystal": -1.74}]}, "−1": {"guest": -0.6, "nearest_neighbours": [{"element": "Mg", "count": 4, "mean_charge": 1.68, "in_the_perfect_crystal": 1.74}, {"element": "O", "count": 4, "mean_charge": -1.66, "in_the_perfect_crystal": -1.74}]}}}, "second_code": {"method": "Our DFT code repeated the stable states in r²SCAN as single points on VASP's structures and spins, with its own PAW files and its own energies of the elements. It then searched each for a lower electronic state, with the spin free and the atoms held. The structures, the band edges, any change in a larger supercell and any hydrogen-like estimate are taken from the first calculation, so those aren't checked.", "levels_above_valence_band": {"(+3/+2)": {"VASP_eV": 0.45, "dft_eV": 0.47, "difference_as_percent_of_the_gap": 0.3}, "(+2/+1)": {"VASP_eV": 1.16, "dft_eV": 1.18, "difference_as_percent_of_the_gap": 0.3}, "(+1/0)": {"VASP_eV": 5.65, "dft_eV": 5.69, "difference_as_percent_of_the_gap": 0.7}, "(0/−1)": {"VASP_eV": 6.3, "dft_eV": 6.33, "difference_as_percent_of_the_gap": 0.4}}, "formation_energy_from_the_elements_in_mid_gap": {"VASP_eV": 9.96, "dft_eV": 9.91, "difference_as_percent": -0.5}, "search_by_charge": {"+3": "It found no state more than 0.05 eV lower.", "+2": "It found no state more than 0.05 eV lower.", "+1": "It found no state more than 0.05 eV lower.", "0": "It found no state more than 0.05 eV lower.", "−1": "It found no state more than 0.05 eV lower."}}, "g0w0": {"method": "Our DFT code ran G₀W₀ from r²SCAN, without spin–orbit coupling, on the host's own cell, with a k-mesh of 5×5×5, and on the defect's closed shells, with the supercell's 78 sites and one k-point. A closed shell's quasiparticle gives the level with the atoms held, and our own code corrects that for the cell's size, taking its charge as a point. VASP's energy of the relaxation that follows is added where an electron leaves, and subtracted where one arrives. A level that takes several electrons at once is the mean of its steps. These levels weren't converged in the cell's size or checked against measurements, and a d or f level can depend strongly on the functional from which G₀W₀ starts.", "host's_gap_eV": 8.15, "levels": {"(+3/+2)": {"r²SCAN's_level_as_percent_of_HSE06's_gap": 7, "G₀W₀'s_level_above_its_valence_band_eV": 0.67, "as_percent_of_its_gap": 8, "steps": [{"from_charge": 3, "to_charge": 2, "G₀W₀'s_level_with_the_atoms_held_eV": 1.41, "r²SCAN's_relaxation_energy_eV": 0.91, "change_in_a_larger_supercell_eV": 0.17}]}, "(+2/+1)": {"r²SCAN's_level_as_percent_of_HSE06's_gap": 18, "G₀W₀'s_level_above_its_valence_band_eV": 1.29, "as_percent_of_its_gap": 16, "steps": [{"from_charge": 1, "to_charge": 2, "G₀W₀'s_level_with_the_atoms_held_eV": 0.21, "r²SCAN's_relaxation_energy_eV": 0.97, "change_in_a_larger_supercell_eV": 0.1}]}, "(+1/0)": {"r²SCAN's_level_as_percent_of_HSE06's_gap": 86, "G₀W₀'s_level_above_its_valence_band_eV": 6.55, "as_percent_of_its_gap": 80, "steps": [{"from_charge": 1, "to_charge": 0, "G₀W₀'s_level_with_the_atoms_held_eV": 7.53, "r²SCAN's_relaxation_energy_eV": 0.99, "change_in_a_larger_supercell_eV": 0.01}]}, "(0/−1)": {"r²SCAN's_level_as_percent_of_HSE06's_gap": 96, "G₀W₀'s_level_above_its_valence_band_eV": 7.3, "as_percent_of_its_gap": 90, "steps": [{"from_charge": -1, "to_charge": 0, "G₀W₀'s_level_with_the_atoms_held_eV": 6.46, "r²SCAN's_relaxation_energy_eV": 0.83, "change_in_a_larger_supercell_eV": 0.01}]}}}}, "HSE06": {"method": {"name": "HSE06 supercell at one k-point, with the atoms relaxed from where r²SCAN left them after a search in PBEsol, and corrected for its size, with r²SCAN's changes of energy in a larger supercell of 160 atoms", "program": "Our DFT code, after the semilocal runs in VASP 6.6.1, with our own scripts for the search, the relaxations and the size correction", "known_error": "As it's run here, against 9 measured levels of interstitials (all in Si or Ge), this method was 0.13 eV off on average, or 12% of the gap (28% at worst), where guessing mid-gap is 26% off. Any that it didn't find in the gap (2) count as at its edge. That missed our pass mark, since it lacked over a fifth of the levels. It gave no value for 1 more. As it's run here, against 33 measured levels of 4d and 5d metals on a site (21 in Si or Ge), this method was 0.12 eV off on average, or 10% of the gap (32% at worst), and mostly too high, where guessing mid-gap is 26% off. Any that it didn't find in the gap (6) count as at its edge. That passed our mark. The tests of the method as it's run here weren't blind: the calculation, and our rules for which values count, were refined after results on those cases had been seen, though nothing was fitted to them."}, "values": {"host_band_gap_eV": 6.54, "stable_charges": [3, 2, 1, 0, -1], "transition_levels": [{"charges": "+3/+2", "above_valence_band_eV": 0.2, "below_conduction_band_eV": 6.34}, {"charges": "+2/+1", "above_valence_band_eV": 0.85, "below_conduction_band_eV": 5.68}, {"charges": "+1/0", "above_valence_band_eV": 5.65, "below_conduction_band_eV": 0.89}, {"charges": "0/-1", "above_valence_band_eV": 6.29, "below_conduction_band_eV": 0.25}], "capture_of_a_carrier": {"charge_before": 0, "captures": "hole", "zero_phonon_line_eV": 5.65, "relaxation_energy_eV": 0.79, "mean_phonon_energy_meV": 83, "huang_rhys_factor": null, "classical_barrier_to_nonradiative_capture_eV": 7.51, "emission_peak_if_radiative_eV": 4.86, "emission_width_at_300_K_eV": 0.63}}}, "DD-RSH-CAM": {"method": {"name": "DD-RSH-CAM supercell at one k-point, with the atoms relaxed from where r²SCAN left them after a search in PBEsol, and corrected for its size, with r²SCAN's changes of energy in a larger supercell of 160 atoms", "program": "Our DFT code, after the semilocal runs in VASP 6.6.1, with our own scripts for the search, the relaxations and the size correction", "known_error": "As it's run here, against 9 measured levels of interstitials (all in Si or Ge), this method was 0.23 eV off on average, or 20% of the gap (54% at worst), and mostly too high, where guessing mid-gap is 26% off. Any that it didn't find in the gap (2) count as at its edge. That missed our pass mark, since it lacked over a fifth of the levels. It gave no value for 1 more. As it's run here, against 31 measured levels of 4d and 5d metals on a site (21 in Si or Ge), this method was 0.17 eV off on average, or 13% of the gap (32% at worst), and mostly too high, where guessing mid-gap is 25% off. Any that it didn't find in the gap (6) count as at its edge. That passed our mark. It gave no value for 2 more. The tests of the method as it's run here weren't blind: the calculation, and our rules for which values count, were refined after results on those cases had been seen, though nothing was fitted to them."}, "values": {"host_band_gap_eV": 8.53, "stable_charges": [3, 2, 1, 0, -1], "further_charges_may_be_stable": true, "transition_levels": [{"charges": "+3/+2", "above_valence_band_eV": 1.36, "below_conduction_band_eV": 7.17}, {"charges": "+2/+1", "above_valence_band_eV": 1.99, "below_conduction_band_eV": 6.54}, {"charges": "+1/0", "above_valence_band_eV": 7.1, "below_conduction_band_eV": 1.43}, {"charges": "0/-1", "above_valence_band_eV": 7.75, "below_conduction_band_eV": 0.77}], "capture_of_a_carrier": {"charge_before": 2, "captures": "electron", "zero_phonon_line_eV": 6.54, "relaxation_energy_eV": 1.49, "mean_phonon_energy_meV": 72, "huang_rhys_factor": null, "classical_barrier_to_nonradiative_capture_eV": 4.27, "emission_peak_if_radiative_eV": 5.05, "emission_width_at_300_K_eV": 0.82}}}}, "agreement": "The functionals r²SCAN, HSE06 and DD-RSH-CAM agree that this defect can turn positive (a donor level) or negative (an acceptor level), and that it is stable at a charge of +3, +2, +1, 0 and −1. A level counts here however deep it is, and needn't dope the crystal. Further charges may be stable in DD-RSH-CAM. Of the levels that can be compared, (+3/+2) differs most: r²SCAN, HSE06 and DD-RSH-CAM put it 7%, 3% and 16% of the way up their gaps, and differ by 13% of the gap. These results aren't independent: the hybrids start from r²SCAN's structures and spins, or from each other's, and try no other charge, and r²SCAN takes HSE06's band edges.", "formation_energy_from_the_elements_in_mid_gap": {"about": "The guest comes from its element at 0 K, and any atom that it replaces returns to its own, so no compound limits their chemical potentials. The Fermi level is in the middle of HSE06's gap, and each method has its own lowest charge there. The elements have r²SCAN's structures and magnetic orders in each method, but for weak moments and moves worth under 0.05 eV, and any change that r²SCAN found in a larger supercell is added in each. Unless it's noted otherwise, the r²SCAN and rev-vdW-DF2 values are VASP's, shifted by our DFT code's difference from it on single points in r²SCAN. The HSE06 value comes from the same code and supercells as its levels, with no dispersion forces. The rev-vdW-DF2 value comes from single points in VASP on r²SCAN's structures and spins, at each charge within 0.5 eV of the lowest in r²SCAN. HSE06's and rev-vdW-DF2's formation energies haven't been checked against measurements.", "r²SCAN": {"program": "VASP, shifted towards our DFT code", "charge": 1, "energy_eV": 9.91}, "HSE06": {"program": "our DFT code", "charge": 1, "energy_eV": 9.91, "by_charge_with_fermi_level_at_valence_band_top_eV": {"+3": 5.58, "+2": 5.79, "+1": 6.64, "0": 12.29, "−1": 18.58}}, "rev-vdW-DF2": {"program": "VASP, shifted towards our DFT code", "charge": 1, "energy_eV": 9.94}, "agreement": {"on_the_sign": "they agree", "spread_eV": 0.03, "spread_as_percent_of_the_mean_size": 0}}, "explaining_quantities": {"about": "These are for the first supercell, and the charges that came out stable, except those whose energy is only an estimate. Each functional relaxes from the last one's structure, and stops once it's predicted to gain under 8 meV more (16 in r²SCAN, after its first step), so distances may be a few hundredths of an Å off its own minimum, or still the last one's. One k-point can split bonds that should be equal, by as much as 6% for a soft centre in a narrow gap, and so a splitting of that size doesn't show a real distortion. A guest's move off its site may be false too. Orbitals are Kohn–Sham ones at the supercell's one k-point, which misses the band edges, and count from that functional's own valence-band top with no correction for the cell's charge, so they aren't transition levels. The nearest atoms needn't all be bonded.", "host_band_edges_on_r²SCAN's_structure_with_the_mean_potentials_aligned": {"r²SCAN": {"valence_band_top_eV": 0.0, "conduction_band_bottom_eV": 5.66}, "HSE06": {"valence_band_top_eV": -0.84, "conduction_band_bottom_eV": 5.7}}, "host_static_permittivity_in_r²SCAN_principal_values": [9.8, 9.8, 9.8], "r²SCAN": {"moments_and_shares": "within VASP's atomic spheres", "by_charge": {"+3": {"nearest_atoms_Å": {"O": [1.9, 1.9, 2.35, 2.35], "Mg": [2.23, 2.23]}, "largest_move_of_a_host_atom_Å": 0.75, "the_cell's_moment_μB": 0, "highest_filled_orbital": {"eV": -0.32, "percent_on_the_guest": 1}, "lowest_empty_orbital": {"eV": 0.44, "percent_on_the_guest": 36}}, "+2": {"nearest_atoms_Å": {"O": [1.93, 1.93], "Mg": [2.19, 2.2]}, "largest_move_of_a_host_atom_Å": 0.71, "the_cell's_moment_μB": 1, "moment_on_the_guest_μB": 0.33, "highest_filled_orbital": {"eV": 0.33, "percent_on_the_guest": 35}, "lowest_empty_orbital": {"eV": 0.94, "percent_on_the_guest": 40}}, "+1": {"nearest_atoms_Å": {"O": [2.02, 2.03, 2.21, 2.28], "Mg": [2.19, 2.24, 2.38, 2.39]}, "largest_move_of_a_host_atom_Å": 0.68, "the_cell's_moment_μB": 0, "highest_filled_orbital": {"eV": 0.53, "percent_on_the_guest": 35}, "lowest_empty_orbital": {"eV": 5.35, "percent_on_the_guest": 26}}, "0": {"nearest_atoms_Å": {"O": [2.18, 2.18, 2.18, 2.19], "Mg": [2.28, 2.28, 2.28, 2.28]}, "largest_move_of_a_host_atom_Å": 0.46, "the_cell's_moment_μB": 1, "moment_on_the_guest_μB": 0.16, "highest_filled_orbital": {"eV": 4.81, "percent_on_the_guest": 26}, "lowest_empty_orbital": {"eV": 5.37, "percent_on_the_guest": 23}}, "-1": {"nearest_atoms_Å": {"Mg": [2.26, 2.27, 2.27, 2.28], "O": [2.27, 2.27, 2.27, 2.27]}, "largest_move_of_a_host_atom_Å": 0.46, "the_cell's_moment_μB": 0, "highest_filled_orbital": {"eV": 5.09, "percent_on_the_guest": 26}, "lowest_empty_orbital": {"eV": 6.78, "percent_on_the_guest": 9}}}}, "HSE06": {"moments_and_shares": "Hirshfeld's and Voronoi's, in our DFT code", "by_charge": {"+3": {"nearest_atoms_Å": {"O": [1.88, 1.88, 2.12, 2.13], "Mg": [2.25, 2.25]}, "largest_move_of_a_host_atom_Å": 0.77, "the_cell's_moment_μB": 0, "highest_filled_orbital": {"eV": -0.34, "percent_on_the_guest": 1}, "lowest_empty_orbital": {"eV": 1.92, "percent_on_the_guest": 34}}, "+2": {"nearest_atoms_Å": {"O": [1.91, 1.92], "Mg": [2.21, 2.21]}, "largest_move_of_a_host_atom_Å": 0.72, "the_cell's_moment_μB": 1, "moment_on_the_guest_μB": 0.36, "highest_filled_orbital": {"eV": 0.36, "percent_on_the_guest": 26}, "lowest_empty_orbital": {"eV": 2.02, "percent_on_the_guest": 36}}, "+1": {"nearest_atoms_Å": {"O": [2.01, 2.01, 2.18, 2.25], "Mg": [2.21, 2.24, 2.37, 2.38]}, "largest_move_of_a_host_atom_Å": 0.69, "the_cell's_moment_μB": 0, "highest_filled_orbital": {"eV": 0.57, "percent_on_the_guest": 27}, "lowest_empty_orbital": {"eV": 6.47, "percent_on_the_guest": 14}}, "0": {"nearest_atoms_Å": {"O": [2.16, 2.16, 2.17, 2.16], "Mg": [2.27, 2.27, 2.28, 2.27]}, "largest_move_of_a_host_atom_Å": 0.46, "the_cell's_moment_μB": 1, "moment_on_the_guest_μB": 0.2, "highest_filled_orbital": {"eV": 5.47, "percent_on_the_guest": 17}, "lowest_empty_orbital": {"eV": 6.49, "percent_on_the_guest": 12}}, "-1": {"nearest_atoms_Å": {"O": [2.25, 2.25, 2.25, 2.25], "Mg": [2.27, 2.27, 2.27, 2.27]}, "largest_move_of_a_host_atom_Å": 0.46, "the_cell's_moment_μB": 0, "highest_filled_orbital": {"eV": 5.68, "percent_on_the_guest": 18}, "lowest_empty_orbital": {"eV": 7.71, "percent_on_the_guest": 5}}}}, "DD-RSH-CAM": {"moments_and_shares": "Hirshfeld's and Voronoi's, in our DFT code", "by_charge": {"+3": {"nearest_atoms_Å": {"O": [1.86, 1.87, 2.05, 2.05], "Mg": [2.26, 2.26]}, "largest_move_of_a_host_atom_Å": 0.78, "the_cell's_moment_μB": 0, "highest_filled_orbital": {"eV": -0.36, "percent_on_the_guest": 1}, "lowest_empty_orbital": {"eV": 4.48, "percent_on_the_guest": 37}}, "+2": {"nearest_atoms_Å": {"O": [1.91, 1.91, 2.38], "Mg": [2.22, 2.22]}, "largest_move_of_a_host_atom_Å": 0.74, "the_cell's_moment_μB": 1, "moment_on_the_guest_μB": 0.43, "highest_filled_orbital": {"eV": 0.37, "percent_on_the_guest": 23}, "lowest_empty_orbital": {"eV": 4.39, "percent_on_the_guest": 42}}, "+1": {"nearest_atoms_Å": {"O": [2.01, 2.02, 2.19, 2.26], "Mg": [2.21, 2.25, 2.38, 2.38]}, "largest_move_of_a_host_atom_Å": 0.69, "the_cell's_moment_μB": 0, "highest_filled_orbital": {"eV": 0.6, "percent_on_the_guest": 25}, "lowest_empty_orbital": {"eV": 8.56, "percent_on_the_guest": 12}}, "0": {"nearest_atoms_Å": {"O": [2.18, 2.18, 2.18, 2.18], "Mg": [2.29, 2.29, 2.29, 2.29]}, "largest_move_of_a_host_atom_Å": 0.47, "the_cell's_moment_μB": 1, "moment_on_the_guest_μB": 0.2, "highest_filled_orbital": {"eV": 6.17, "percent_on_the_guest": 19}, "lowest_empty_orbital": {"eV": 8.57, "percent_on_the_guest": 12}}, "-1": {"nearest_atoms_Å": {"O": [2.27, 2.27, 2.27, 2.27], "Mg": [2.28, 2.28, 2.28, 2.29]}, "largest_move_of_a_host_atom_Å": 0.47, "the_cell's_moment_μB": 0, "highest_filled_orbital": {"eV": 6.4, "percent_on_the_guest": 20}, "lowest_empty_orbital": {"eV": 9.74, "percent_on_the_guest": 4}}}}}, "structure": {"host": {"relaxed_in": "r²SCAN", "relaxed_by": "our DFT code", "cell": {"a": 4.204}, "sites": [["Mg", "4a", 0, 0, 0], ["O", "4b", 0.5, 0.5, 0.5]], "starting_structure": "a measured one from the Crystallography Open Database"}, "defect_in_r²SCAN": {"supercell_vectors_Å": [[-6.306, 4.204, 6.306], [-6.306, -6.306, 4.204], [6.306, 4.204, 6.306]], "the_16_nearest_atoms_from_the_guest_by_charge_Å": {"+3": [["O", 1.36, -1.33, 0.0], ["O", -1.36, 1.33, 0.0], ["Mg", 1.58, 1.56, 0.03], ["Mg", -1.59, -1.57, -0.01], ["O", 1.02, 1.01, -1.86], ["O", -1.02, -1.01, 1.87], ["O", -1.04, -1.04, -1.9], ["O", 1.04, 1.04, 1.91], ["Mg", -1.16, 1.14, -2.15], ["Mg", 1.15, -1.15, -2.15], ["Mg", 1.16, -1.14, 2.15], ["Mg", -1.15, 1.15, 2.15], ["Mg", -1.08, 3.28, -0.01], ["Mg", 1.08, -3.28, 0.01], ["Mg", 3.3, -1.07, 0.01], ["Mg", -3.3, 1.07, 0.0]], "+2": [["O", -1.37, 1.36, 0.06], ["O", 1.38, -1.35, 0.06], ["Mg", -1.56, -1.54, 0.09], ["Mg", 1.56, 1.54, 0.1], ["O", 1.07, 1.06, -1.9], ["O", -1.07, -1.07, -1.91], ["O", -1.06, -1.05, 2.02], ["O", 1.07, 1.07, 2.04], ["Mg", -1.15, 1.14, -2.09], ["Mg", 1.16, -1.15, -2.08], ["Mg", 1.14, -1.12, 2.18], ["Mg", -1.14, 1.13, 2.18], ["Mg", 1.1, -3.27, 0.07], ["Mg", -1.09, 3.28, 0.05], ["Mg", -3.29, 1.09, 0.05], ["Mg", 3.3, -1.08, 0.06]], "+1": [["O", -1.42, 1.23, 0.73], ["O", 1.26, -1.41, 0.72], ["Mg", 1.42, 1.38, 0.94], ["O", 1.09, 1.04, -1.61], ["Mg", -1.47, -1.48, 0.82], ["O", -1.19, -1.2, -1.53], ["Mg", -1.29, 1.11, -1.66], ["Mg", 1.15, -1.3, -1.65], ["O", 1.02, 0.99, 2.76], ["Mg", -1.15, 1.0, 2.72], ["Mg", 1.01, -1.15, 2.72], ["O", -1.13, -1.15, 2.73], ["O", 1.01, 3.17, 0.63], ["Mg", -1.15, 3.15, 0.62], ["O", 3.22, 0.99, 0.63], ["Mg", 3.18, -1.17, 0.63]], "0": [["O", -1.27, 1.27, 1.24], ["O", 1.28, -1.25, 1.25], ["O", -1.26, -1.26, -1.26], ["O", 1.27, 1.25, -1.27], ["Mg", -1.33, -1.32, 1.3], ["Mg", 1.33, 1.31, 1.3], ["Mg", -1.32, 1.31, -1.32], ["Mg", 1.33, -1.31, -1.31], ["Mg", -1.06, 1.07, 3.17], ["Mg", 1.07, -1.05, 3.18], ["Mg", 1.07, -3.18, 1.06], ["Mg", -1.06, 3.2, 1.04], ["Mg", 1.07, 3.18, -1.08], ["Mg", -1.06, -1.07, -3.19], ["Mg", -1.06, -3.19, -1.06], ["Mg", -3.19, 1.07, 1.05]], "-1": [["Mg", -1.32, -1.31, 1.29], ["O", -1.32, 1.32, 1.28], ["O", -1.31, -1.31, -1.31], ["O", 1.33, -1.3, 1.29], ["Mg", 1.33, 1.31, 1.29], ["O", 1.32, 1.29, -1.32], ["Mg", -1.31, 1.31, -1.32], ["Mg", 1.33, -1.3, -1.31], ["Mg", -1.05, 1.07, 3.16], ["Mg", 1.07, -1.04, 3.17], ["Mg", 1.07, -3.18, 1.06], ["Mg", -3.19, 1.07, 1.04], ["Mg", 1.07, 3.18, -1.09], ["Mg", -1.06, 3.2, 1.03], ["Mg", -1.06, -3.19, -1.06], ["Mg", -1.05, -1.07, -3.19]]}}}, "notes": {"on all the methods": ["Charges from +3 to −1 were calculated, in a supercell of 78 atoms whose images lie 9.9 Å apart. There, at one mean-value k-point, away from Γ, VASP relaxed 50 defect structures with PBEsol, and then, with r²SCAN, the best at each charge that the defect held. A relaxation stops, often at its first step in the second functional, once it is predicted to gain under 4 meV more in the first or 8 meV in the second (16 after its first step), and that gain is counted. One that runs out of steps may have up to 50 meV left. The size correction (after Kumagai and Oba) uses a static permittivity of 9.8. Of the structures in PBEsol, 28 began from random places, at charges of +3, +2, +1, 0 and −1. Where PBEsol left other forms near the best there, the lowest few were relaxed in r²SCAN too. Last, ten in PBEsol began from the best structure of a nearby charge. That stage found no clearly lower state that is counted. Since the first supercell's size can decide between close structures, one more of them, at a charge of +1, was relaxed in r²SCAN in a larger one too. No clearly lower state came of that.", "Only its likeliest places and some random ones were calculated, so a lower one may have been missed.", "A guest that takes a host atom's site, and leaves that atom between the others, can count as this defect too, but the search often misses such forms. The values aren't compared with those of the two as separate defects, which may cost less.", "Only the nearest neighbours are listed, so longer bonds may be left out.", "Every value leaves out spin–orbit coupling, which in r²SCAN hardly changes the host's gap.", "The host was relaxed with its symmetry kept. On a coarser k-mesh that both codes took, VASP's gap with the supercell's PAW files differs from our DFT code's in HSE06 by −0.033 eV (−0.5%), and in DD-RSH-CAM by −0.105 eV (−1.2%). The conduction-band bottom is set by our DFT code's gap, so depths below it from VASP's cells would change by as much against VASP's own.", "DD-RSH-CAM's share of exact exchange comes from the electronic permittivity in r²SCAN, and wasn't made self-consistent. Fitted to the screening in the random-phase approximation on r²SCAN's bands, its inverse range is 1.47 Å⁻¹.", "The search can still miss a lower structure. In 91 settled defects of a random sample, twelve further random starting structures at each charge that they held lowered the least energy at some Fermi level by over 0.1 eV in 11, in r²SCAN's first supercell. The median of those falls was 0.4 eV (17% of the gap), and the largest 1.9 eV. Counting unstable charges too, 27 of 424 states fell by over 0.1 eV. This record's values include no such further random structures.", "To scale any error here, 0.1 eV is 1.5% of this crystal's gap in HSE06. The tests and other runs of ours that the methods' notes cite mostly used earlier builds of the programs."], "on r²SCAN": ["Aligned by the mean electrostatic potential, HSE06's valence-band top lies 0.84 eV below r²SCAN's, and its conduction-band bottom 0.04 eV above r²SCAN's, whose gap is 5.66 eV with the supercell's settings. Unless it is said below, a deep level stays put while those edges move, so its depth changes by that edge's shift.", "With r²SCAN, VASP also relaxed the states that are stable or nearly so in a larger supercell, of 160 atoms whose images lie 12.6 Å apart, and corrected them likewise. That changed their energies by −0.42 eV at +3, −0.26 eV at +2, −0.15 eV at +1, −0.14 eV at 0 and −0.13 eV at −1. The results include those changes, while the structures and the relaxation that follows a capture are the first cell's. Any other charge takes the change of the nearest one that was repeated. Counting from the valence-band top, the first cell alone gave (+3/+2) at 0.28 eV; (+2/+1) at 1.05 eV; (+1/0) at 5.64 eV; (0/−1) at 6.29 eV. A still larger cell might move (+3/+2), (+2/+1) and the formation energy by up to as much again, either way.", "At a charge of +1, it has 4 O at 2.02 to 2.28 Å and 4 Mg at 2.19 to 2.39 Å. At a charge of 0, with one unpaired electron and 63% of the atoms' spin on one Ag and four O, it has 4 O at 2.18 Å and 4 Mg at 2.28 Å. At a charge of +2, with one unpaired electron and 35% of the atoms' spin on one Ag, it has 2 O at 1.93 Å and 2 Mg at 2.19 Å, and 2 Mg atoms have moved 0.7 Å away from it. At a charge of +3, it has 2 O at 1.90 Å and 2 Mg at 2.23 Å, and 2 Mg atoms have moved 0.7 Å away from it. At a charge of −1, it has 4 Mg at 2.27 Å and 4 O at 2.27 Å.", "At a charge of +2 the defect can capture an electron from the conduction-band bottom, which frees 5.38 eV. The atoms then move, by 6.6 amu^½ Å in mass-weighted distance, and give 1.13 eV to phonons, so the emission peaks at 4.25 eV. Of that relaxation, 0.51 eV is the correction for the cell's size, mostly for the ions' polarisation beyond it. The motion and its forces are only those within the cell. By the forces that set off that motion, the phonons' mean energy is 69 meV. That makes the band 0.66 eV wide at half its height in the cold, and 0.71 eV at 300 K. The two states' parabolas cross 4.0 eV up, which is the classical barrier to capture without light. Any error in HSE06's gap passes into these energies. Stiff modes rule the phonons' mean energy, and far softer ones the atoms' motion, so that Huang–Rhys factor can't be trusted. This isn't the light of a transition within Ag's own d or f shells, which wasn't calculated. In our tests of an earlier version of this method in GaN, emission peaks were 0.15 to 0.9 eV too low, or 4 to 26% of its gap.", "Where Ag has a partly filled d or f shell, its levels are less sure, since r²SCAN misplaces such a shell.", "The size correction reaches 2.9 eV in the first supercell, so the energy at a charge of +3 and +2 is less sure. The level (+3/+2) lies inside r²SCAN's own valence band, and would leave the gap if it moved with that edge to HSE06's. By this method, the last hole at a charge of +3 is bound hardly more deeply, if at all, than one that traps itself in the perfect crystal, which gains 0.33 eV with its self-interaction avoided. So it may belong or pass to the host, and that charge may not be stable. HSE06 often makes so wide a gap too narrow, by a few tenths of an eV or, in the widest, by over 2 eV, so levels may lie further from one edge or both than is given, and one just inside the true gap may be missed. The edges' error also passes into the formation energies of charged states, and of those with a shallow or localised carrier.", "The chemical potentials rest on energies at 0 K in r²SCAN, by our DFT code, of the elements, the host and any competing phases, each relaxed within its symmetry and searched for lower magnetic states in small cells. Those phases were picked from lists of known and predicted crystals by earlier calculations and learned potentials' estimates, so one may have been missed. Unmeasured cells that seem to be only the host with a little of the guest weren't counted."], "on HSE06": ["Our DFT code then relaxed the perfect cell and five of the defect's structures in HSE06, on the same lattice. The perfect cell's atoms hardly moved. The valence-band top is the perfect cell's highest level, moved by HSE06's step from its k-point to the true top, and the gap of 6.5 eV is HSE06's by our DFT code.", "At each structure's end our DFT code searched for a lower electronic state, with the net spin free. The atoms were held in that search, so it can miss a state that is lower only once they have moved. For the states that count it found none more than 0.03 eV lower.", "With r²SCAN, VASP also relaxed the states that are stable or nearly so in a larger supercell, of 160 atoms whose images lie 12.6 Å apart, and corrected them likewise. That changed their energies by −0.42 eV at +3, −0.26 eV at +2, −0.15 eV at +1, −0.14 eV at 0 and −0.13 eV at −1. HSE06 wasn't run in that cell, and its energies at those charges are given the same changes. A still larger cell might move a level by up to as much again, either way. Any other charge takes the change of the nearest one that was repeated.", "As the Fermi level rises through the gap, the defect's charge goes from +3 to +2, then +1, then 0, then −1. (+3/+2) lies 0.20 eV above the valence-band top and 6.34 eV below the conduction-band bottom. (+2/+1) lies 0.85 eV above the valence-band top and 5.68 eV below the conduction-band bottom. (+1/0) lies 5.65 eV above the valence-band top and 0.89 eV below the conduction-band bottom. (0/−1) lies 6.29 eV above the valence-band top and 0.25 eV below the conduction-band bottom.", "Counting from the valence-band top, the study from r²SCAN's energies, in the same gap, has (+3/+2) at 0.45 eV; (+2/+1) at 1.16 eV; (+1/0) at 5.65 eV; (0/−1) at 6.30 eV.", "At a charge of +1, it has 4 O at 2.01 to 2.25 Å and 4 Mg at 2.21 to 2.38 Å. At a charge of +2, with one unpaired electron and 37% of the atoms' spin on one Ag, it has 2 O at 1.92 Å and 2 Mg at 2.21 Å, and 2 Mg atoms have moved 0.7 Å away from it. At a charge of 0, with one unpaired electron and 52% of the atoms' spin on one Ag and four O, it has 4 O at 2.16 Å and 4 Mg at 2.27 Å. At a charge of +3, it has 4 O at 1.88 to 2.13 Å and 2 Mg at 2.25 Å, and 2 Mg atoms have moved 0.8 Å away from it. At a charge of −1, it has 4 O at 2.25 Å and 4 Mg at 2.27 Å.", "The defect's own relaxation in HSE06 gained 0.15 eV at +3, 0.02 eV at +2, 0.02 eV at +1, 0.01 eV at 0 and 0.01 eV at −1.", "At a charge of 0 the defect can capture a hole from the valence-band top, which frees 5.65 eV. The atoms then move, by 4.9 amu^½ Å in mass-weighted distance, and give 0.79 eV to phonons, so the emission peaks at 4.86 eV. Of that relaxation, 0.46 eV is the correction for the cell's size, mostly for the ions' polarisation beyond it. The motion and its forces are only those within the cell. By the forces that set off that motion, the phonons' mean energy is 83 meV. That makes the band 0.60 eV wide at half its height in the cold, and 0.63 eV at 300 K. The two states' parabolas cross 7.5 eV up, which is the classical barrier to capture without light. Any error in HSE06's gap passes into these energies. Stiff modes rule the phonons' mean energy, and far softer ones the atoms' motion, so that Huang–Rhys factor can't be trusted. This isn't the light of a transition within Ag's own d or f shells, which wasn't calculated. This hybrid's light, as it's calculated here, wasn't checked against measurement.", "Where Ag has a partly filled d or f shell, its levels are less sure, since its starting structures and spins come from semilocal functionals, and a hybrid too can misplace such a shell. That near the valence-band top, and at so high a charge, (+3/+2) may not lie in the gap at all, given the error of the correction for the cell's size.", "In the study in r²SCAN, the last hole at a charge of +3 is bound hardly more deeply, if at all, than one that traps itself in the perfect crystal, which gains 0.33 eV with its self-interaction avoided. So it may belong or pass to the host, and that charge may not be stable. HSE06 often makes so wide a gap too narrow, by a few tenths of an eV or, in the widest, by over 2 eV, so levels may lie further from one edge or both than is given, and one just inside the true gap may be missed."], "on DD-RSH-CAM": ["Our DFT code then relaxed the perfect cell and five of the defect's structures in DD-RSH-CAM, on the same lattice. The perfect cell's atoms hardly moved. The valence-band top is the perfect cell's highest level, moved by DD-RSH-CAM's step from its k-point to the true top, and the gap of 8.5 eV is DD-RSH-CAM's by our DFT code. DD-RSH-CAM's share of exact exchange falls from 100% at short range to 33% at long range, which is the inverse of the crystal's electronic permittivity, and is half way between at 0.3 Å.", "At each structure's end our DFT code searched for a lower electronic state, with the net spin free. The atoms were held in that search, so it can miss a state that is lower only once they have moved. For the states that count it found none more than 0.03 eV lower.", "With r²SCAN, VASP also relaxed the states that are stable or nearly so in a larger supercell, of 160 atoms whose images lie 12.6 Å apart, and corrected them likewise. That changed their energies by −0.42 eV at +3, −0.26 eV at +2, −0.15 eV at +1, −0.14 eV at 0 and −0.13 eV at −1. DD-RSH-CAM wasn't run in that cell, and its energies at those charges are given the same changes. A still larger cell might move a level by up to as much again, either way. Any other charge takes the change of the nearest one that was repeated.", "As the Fermi level rises through the gap, the defect's charge goes from +3 to +2, then +1, then 0, then −1. (+3/+2) lies 1.36 eV above the valence-band top and 7.17 eV below the conduction-band bottom. (+2/+1) lies 1.99 eV above the valence-band top and 6.54 eV below the conduction-band bottom. (+1/0) lies 7.10 eV above the valence-band top and 1.43 eV below the conduction-band bottom. (0/−1) lies 7.75 eV above the valence-band top and 0.77 eV below the conduction-band bottom.", "Counting from the valence-band top, the study from r²SCAN's energies, in HSE06's gap of 6.5 eV, has (+3/+2) at 0.45 eV; (+2/+1) at 1.16 eV; (+1/0) at 5.65 eV; (0/−1) at 6.30 eV. That puts (+3/+2) 6.09 eV, (+2/+1) 5.38 eV, (+1/0) 0.89 eV and (0/−1) 0.24 eV below HSE06's conduction-band bottom.", "At a charge of +1, it has 4 O at 2.01 to 2.26 Å and 4 Mg at 2.21 to 2.38 Å. At a charge of +2, with one unpaired electron and 41% of the atoms' spin on one Ag, it has 2 O at 1.91 Å and 2 Mg at 2.22 Å, and 2 Mg atoms have moved 0.7 Å away from it. At a charge of 0, with one unpaired electron and 56% of the atoms' spin on one Ag and four O, it has 4 O at 2.18 Å and 4 Mg at 2.29 Å. At a charge of +3, it has 4 O at 1.86 to 2.05 Å and 2 Mg at 2.26 Å, and 2 Mg atoms have moved 0.8 Å away from it. At a charge of −1, it has 4 O at 2.27 Å and 4 Mg at 2.28 Å.", "The defect's own relaxation in DD-RSH-CAM gained 0.44 eV at +3, 0.07 eV at +2, 0.03 eV at +1, 0.02 eV at 0 and 0.02 eV at −1.", "At a charge of +2 the defect can capture an electron from the conduction-band bottom, which frees 6.54 eV. The atoms then move, by 7.3 amu^½ Å in mass-weighted distance, and give 1.49 eV to phonons, so the emission peaks at 5.05 eV. Of that relaxation, 0.52 eV is the correction for the cell's size, mostly for the ions' polarisation beyond it. The motion and its forces are only those within the cell. By the forces that set off that motion, the phonons' mean energy is 72 meV. That makes the band 0.77 eV wide at half its height in the cold, and 0.82 eV at 300 K. The two states' parabolas cross 4.3 eV up, which is the classical barrier to capture without light. Any error in DD-RSH-CAM's gap passes into these energies. Stiff modes rule the phonons' mean energy, and far softer ones the atoms' motion, so that Huang–Rhys factor can't be trusted. This isn't the light of a transition within Ag's own d or f shells, which wasn't calculated. This hybrid's light, as it's calculated here, wasn't checked against measurement.", "Where Ag has a partly filled d or f shell, its levels are less sure, since its starting structures and spins come from semilocal functionals, and a hybrid too can misplace such a shell.", "In the study in r²SCAN, the last hole at a charge of +3 is bound hardly more deeply, if at all, than one that traps itself in the perfect crystal, which gains 0.33 eV with its self-interaction avoided. So it may belong or pass to the host, and that charge may not be stable. In our tests on oxides of Zn, Cd or main-group metals, DD-RSH-CAM's gap was usually wider than the measured one, in nine of them by 0.7 eV on average. So this gap may be too wide, and levels may lie nearer one edge or both than is given.", "No charge more positive than +3 was calculated, though it may reach one, so a level may be missing, and the formation energy too high."]}, "run_times": ["HSE06 single point, with a search for lower states, in our DFT code, 2 runs (78 to 79 atoms): 89 to 170 s each on 8 vCPUs (AMD EPYC).", "HSE06 relaxation, with a search for lower states, in our DFT code, 5 runs (78 to 79 atoms): 87 to 680 s each on 8 vCPUs (AMD EPYC).", "HSE06 band edges of the host in our DFT code (2 atoms): 5 s on 16 vCPUs (AMD EPYC).", "HSE06 relaxation, with a search for lower states, in our DFT code (79 atoms): 25 s on one H200.", "DD-RSH-CAM single point, with a search for lower states, in our DFT code, 2 runs (78 to 79 atoms): 227 to 275 s each on 8 vCPUs (AMD EPYC).", "DD-RSH-CAM relaxation, with a search for lower states, in our DFT code, 4 runs (78 to 79 atoms): 150 to 2,200 s each on 8 vCPUs (AMD EPYC, Intel Xeon).", "DD-RSH-CAM band edges of the host in our DFT code (2 atoms): 6 s on 16 vCPUs (AMD EPYC).", "DD-RSH-CAM relaxation, with a search for lower states, in our DFT code, 2 runs (79 atoms): 35 to 39 s each on one H200.", "HSE06 single point of a reference in our DFT code (1 atoms): 16 s on 8 vCPUs (AMD EPYC).", "r²SCAN single point, with a search for lower states, in our DFT code, 6 runs (78 to 79 atoms): 36 to 126 s each on 8 vCPUs (AMD EPYC).", "r²SCAN single point of a reference in our DFT code (1 atoms): 4 s on 8 vCPUs (AMD EPYC).", "G₀W₀ of the host in our DFT code (2 atoms): 4 s on 32 vCPUs (AMD EPYC).", "G₀W₀ of a doped supercell in our DFT code, 3 runs (79 atoms): 140 to 163 s each on 16 vCPUs (AMD EPYC)."]}